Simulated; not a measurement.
{"formula": "Ti3VC2", "space_group": "Imma", "property": "magnetic moments under pressure", "method": {"name": "r²SCAN, from cells of slightly less and more volume with the shape and atoms relaxed, at 0 K", "program": "dft", "known_error": "In our tests of r²SCAN on three strongly magnetic metals, the net moment's fall with pressure was within 12% of the measured one in two of them, but three times too small in YFe₂, and in 29 crystals whose d ln m/d ln V was 1 or more, another meta-GGA found no magnetic order in half, and typically differed by a factor of two in the rest."}, "caution": "The crystal's structure or ground state is in some doubt; see the notes after the results.", "structure": {"cell": {"a": 6.159, "b": 7.133, "c": 6.87}, "sites": [["Ti", "4e", 0, 0.25, 0.0434], ["Ti", "8g", 0.25, 0.5468, 0.25], ["V", "4e", 0, 0.25, 0.4451], ["C", "4c", 0.25, 0.25, 0.25], ["C", "4e", 0, 0.25, 0.7387]], "relaxed_in": "r²SCAN", "starting_structure": "a calculated one from the Alexandria database"}, "values": {"log_moment_slope_with_log_volume": 9.95, "hydrostatic_bulk_modulus_GPa": 198}, "ground_state": {"method": "r²SCAN", "program": "dft", "energy_above_hull_meV_per_atom": 66, "magnetic_order": "antiferromagnetic"}, "notes_on_the_results": {"notes": ["With 2% less and more volume (steps of 0.02 in ln V), and the shape and atoms relaxed, in the same magnetic order, the pressure changes by +4.14 and −3.79 GPa, which is a bulk modulus of 198 GPa. Each 1% of volume changes a by 0.32%, b by 0.34% and c by 0.34%.", "The integral of the spin density's size, which is 0.18 μB per atom, changes by −20.53% when squeezed and by +19.29% when stretched, so d ln m/d ln V is 9.95.", "The remaining notes are on the crystal's structure and ground state.", "Only some starts reach its moments, and DFT often gives such a metal moments that the real one lacks, so this one's may not be real."]}, "run_times": {"this_property": ["r²SCAN relaxation in a fixed cell, 7 runs (12 atoms, 576 k-points, spin-polarised): from 43 s to 78 s (both of those: 3 steps) on 16 vCPUs (AMD EPYC), summing to 6.9 min."]}}